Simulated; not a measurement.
{"formula": "Sr3BiO6", "space_group": "R-3", "property": "shifts of the vibrations at Γ with pressure", "method": {"name": "harmonic modes at Γ, from force constants by displacements in r²SCAN, in cells with 2% less and more volume, with the shape and atoms relaxed, in the same magnetic order", "program": "The DFT code, with our own scripts for the modes and their slopes", "known_error": "In our only test on a metal, Sb, the slope was nearly twice the measured one, while in 14 insulators without moments, half of 62 measured slopes, all under 10 cm⁻¹ per GPa, were met within 0.4."}, "notes": ["A Grüneisen parameter is −d ln ν/d ln V, and a slope is that times the frequency over the bulk modulus, both at zero pressure and 0 K.", "In our tests, two codes' Grüneisen parameters differed by up to 0.15 for lines above 170 cm⁻¹, and mostly by up to 0.4 for those from 90 to 150, and none under 90 was compared. For a line near 90 cm⁻¹ that pressure softens fast, they were −5.9 and −4.4.", "In our tests on 20 non-magnetic metals in r²SCAN, 1.5 times the k-points along each axis changed the highest line's Grüneisen parameter by 3% or less in 18, and by 10 and 14% in the other two.", "The k-points can move a metal's low modes far: in our tests a denser mesh raised one by half in one metal, and made a large imaginary one real in another.", "The vibrations are calculated without spin–orbit coupling, which can shift them with such heavy atoms.", "The remaining notes are on the crystal's structure and ground state.", "r²SCAN can give a metal moments that are too large, or that the real one lacks, and can choose the wrong order."], "caution": "Some of these results are doubtful; see the notes after them.", "values": {"highest_mode_slope_cm-1_per_GPa": 7.6, "highest_mode_gruneisen_parameter": 1.12, "least_gruneisen_parameter_of_modes_from_50_cm-1": -0.8, "modes": [{"frequency_cm-1": 72, "symmetry": "Au", "allowed_in": "infrared", "gruneisen_parameter": -0.8, "slope_cm-1_per_GPa": -0.6, "kinetic_energy_and_motion": "Bi 56%, Sr 30%; shifts BiO₆ groups"}, {"frequency_cm-1": 76, "symmetry": "Eu", "allowed_in": "infrared", "gruneisen_parameter": -0.2, "slope_cm-1_per_GPa": -0.2, "kinetic_energy_and_motion": "Bi 46%, Sr 42%"}, {"frequency_cm-1": 96, "symmetry": "Eu", "allowed_in": "infrared", "gruneisen_parameter": 0.7, "slope_cm-1_per_GPa": 0.8, "kinetic_energy_and_motion": "Sr 50%, Bi 38%"}, {"frequency_cm-1": 109, "symmetry": "Au", "allowed_in": "infrared", "gruneisen_parameter": 0.8, "slope_cm-1_per_GPa": 1.1, "kinetic_energy_and_motion": "Sr 63%, Bi 27%"}, {"frequency_cm-1": 109, "symmetry": "Eg", "allowed_in": "Raman", "gruneisen_parameter": 2.5, "slope_cm-1_per_GPa": 3.2, "kinetic_energy_and_motion": "Sr 96%"}, {"frequency_cm-1": 114, "symmetry": "Ag", "allowed_in": "Raman", "gruneisen_parameter": 1.1, "slope_cm-1_per_GPa": 1.4, "kinetic_energy_and_motion": "Sr 95%"}, {"frequency_cm-1": 128, "symmetry": "Au", "allowed_in": "infrared", "gruneisen_parameter": 1.3, "slope_cm-1_per_GPa": 2.0, "kinetic_energy_and_motion": "Bi 56%, Sr 42%"}, {"frequency_cm-1": 130, "symmetry": "Eu", "allowed_in": "infrared", "gruneisen_parameter": 1.9, "slope_cm-1_per_GPa": 2.9, "kinetic_energy_and_motion": "Sr 57%, Bi 39%"}, {"frequency_cm-1": 131, "symmetry": "Ag", "allowed_in": "Raman", "gruneisen_parameter": 1.4, "slope_cm-1_per_GPa": 2.1, "kinetic_energy_and_motion": "Sr 98%"}, {"frequency_cm-1": 137, "symmetry": "Eg", "allowed_in": "Raman", "gruneisen_parameter": 1.2, "slope_cm-1_per_GPa": 2.0, "kinetic_energy_and_motion": "Sr 95%"}, {"frequency_cm-1": 147, "symmetry": "Ag", "allowed_in": "Raman", "gruneisen_parameter": 0.7, "slope_cm-1_per_GPa": 1.2, "kinetic_energy_and_motion": "Sr 82%, O 18%"}, {"frequency_cm-1": 153, "symmetry": "Eu", "allowed_in": "infrared", "gruneisen_parameter": 1.9, "slope_cm-1_per_GPa": 3.4, "kinetic_energy_and_motion": "Sr 74%, Bi 24%"}, {"frequency_cm-1": 164, "symmetry": "Au", "allowed_in": "infrared", "gruneisen_parameter": 2.0, "slope_cm-1_per_GPa": 3.9, "kinetic_energy_and_motion": "Sr 93%"}, {"frequency_cm-1": 175, "symmetry": "Eg", "allowed_in": "Raman", "gruneisen_parameter": 1.24, "slope_cm-1_per_GPa": 2.6, "kinetic_energy_and_motion": "Sr 91%"}, {"frequency_cm-1": 199, "symmetry": "Eg", "allowed_in": "Raman", "gruneisen_parameter": 1.22, "slope_cm-1_per_GPa": 2.9, "kinetic_energy_and_motion": "O 95%; turns BiO₆ groups"}, {"frequency_cm-1": 217, "symmetry": "Ag", "allowed_in": "Raman", "gruneisen_parameter": 1.28, "slope_cm-1_per_GPa": 3.3, "kinetic_energy_and_motion": "O 86%; turns BiO₆ groups"}, {"frequency_cm-1": 220, "symmetry": "Eg", "allowed_in": "Raman", "gruneisen_parameter": 1.83, "slope_cm-1_per_GPa": 4.8, "kinetic_energy_and_motion": "O 92%; turns BiO₆ groups"}, {"frequency_cm-1": 243, "symmetry": "Eu", "allowed_in": "infrared", "gruneisen_parameter": 1.52, "slope_cm-1_per_GPa": 4.4, "kinetic_energy_and_motion": "O 87%; bends BiO₆ groups"}, {"frequency_cm-1": 245, "symmetry": "Au", "allowed_in": "infrared", "gruneisen_parameter": 0.93, "slope_cm-1_per_GPa": 2.7, "kinetic_energy_and_motion": "O 87%; bends BiO₆ groups"}, {"frequency_cm-1": 255, "symmetry": "Eu", "allowed_in": "infrared", "gruneisen_parameter": 1.65, "slope_cm-1_per_GPa": 5.0, "kinetic_energy_and_motion": "O 91%; bends BiO₆ groups"}, {"frequency_cm-1": 258, "symmetry": "Ag", "allowed_in": "Raman", "gruneisen_parameter": 2.05, "slope_cm-1_per_GPa": 6.3, "kinetic_energy_and_motion": "O 96%; turns BiO₆ groups"}, {"frequency_cm-1": 267, "symmetry": "Au", "allowed_in": "infrared", "gruneisen_parameter": 1.8, "slope_cm-1_per_GPa": 5.7, "kinetic_energy_and_motion": "O 89%; bends BiO₆ groups"}, {"frequency_cm-1": 279, "symmetry": "Eu", "allowed_in": "infrared", "gruneisen_parameter": 1.07, "slope_cm-1_per_GPa": 3.5, "kinetic_energy_and_motion": "O 91%; bends BiO₆ groups"}, {"frequency_cm-1": 281, "symmetry": "Au", "allowed_in": "infrared", "gruneisen_parameter": 1.62, "slope_cm-1_per_GPa": 5.4, "kinetic_energy_and_motion": "O 97%; bends BiO₆ groups"}, {"frequency_cm-1": 302, "symmetry": "Au", "allowed_in": "infrared", "gruneisen_parameter": 0.92, "slope_cm-1_per_GPa": 3.3, "kinetic_energy_and_motion": "O 95%; bends BiO₆ groups"}, {"frequency_cm-1": 310, "symmetry": "Eg", "allowed_in": "Raman", "gruneisen_parameter": 0.94, "slope_cm-1_per_GPa": 3.5, "kinetic_energy_and_motion": "O 97%; bends BiO₆ groups"}, {"frequency_cm-1": 312, "symmetry": "Ag", "allowed_in": "Raman", "gruneisen_parameter": 1.13, "slope_cm-1_per_GPa": 4.2, "kinetic_energy_and_motion": "O 97%; bends BiO₆ groups"}, {"frequency_cm-1": 315, "symmetry": "Eu", "allowed_in": "infrared", "gruneisen_parameter": 1.31, "slope_cm-1_per_GPa": 4.9, "kinetic_energy_and_motion": "O 94%; bends BiO₆ groups"}, {"frequency_cm-1": 325, "symmetry": "Ag", "allowed_in": "Raman", "gruneisen_parameter": 0.94, "slope_cm-1_per_GPa": 3.6, "kinetic_energy_and_motion": "O 99%; bends BiO₆ groups"}, {"frequency_cm-1": 348, "symmetry": "Eg", "allowed_in": "Raman", "gruneisen_parameter": 1.1, "slope_cm-1_per_GPa": 4.6, "kinetic_energy_and_motion": "O 98%; bends BiO₆ groups"}, {"frequency_cm-1": 444, "symmetry": "Eg", "allowed_in": "Raman", "gruneisen_parameter": 1.45, "slope_cm-1_per_GPa": 7.6, "kinetic_energy_and_motion": "O 100%; stretches Bi–O antisymmetrically"}, {"frequency_cm-1": 456, "symmetry": "Au", "allowed_in": "infrared", "gruneisen_parameter": 1.47, "slope_cm-1_per_GPa": 8.0, "kinetic_energy_and_motion": "O 95%; stretches Bi–O antisymmetrically"}, {"frequency_cm-1": 470, "symmetry": "Eg", "allowed_in": "Raman", "gruneisen_parameter": 1.32, "slope_cm-1_per_GPa": 7.4, "kinetic_energy_and_motion": "O 100%; stretches Bi–O antisymmetrically"}, {"frequency_cm-1": 488, "symmetry": "Eu", "allowed_in": "infrared", "gruneisen_parameter": 1.41, "slope_cm-1_per_GPa": 8.1, "kinetic_energy_and_motion": "O 95%; stretches Bi–O antisymmetrically"}, {"frequency_cm-1": 498, "symmetry": "Eu", "allowed_in": "infrared", "gruneisen_parameter": 1.39, "slope_cm-1_per_GPa": 8.2, "kinetic_energy_and_motion": "O 95%; stretches Bi–O antisymmetrically"}, {"frequency_cm-1": 513, "symmetry": "Au", "allowed_in": "infrared", "gruneisen_parameter": 1.33, "slope_cm-1_per_GPa": 8.1, "kinetic_energy_and_motion": "O 95%; stretches Bi–O antisymmetrically"}, {"frequency_cm-1": 527, "symmetry": "Ag", "allowed_in": "Raman", "gruneisen_parameter": 1.37, "slope_cm-1_per_GPa": 8.6, "kinetic_energy_and_motion": "O 100%; stretches Bi–O symmetrically"}, {"frequency_cm-1": 573, "symmetry": "Ag", "allowed_in": "Raman", "gruneisen_parameter": 1.12, "slope_cm-1_per_GPa": 7.6, "kinetic_energy_and_motion": "O 100%; stretches Bi–O symmetrically"}], "bulk_modulus_GPa": 84, "percent_change_of_axes_for_1_percent_of_volume": {"a": 0.29, "c": 0.41}}, "structure": {"cell": {"a": 10.123, "c": 11.816}, "sites": [["Sr", "18f", 0.0376, 0.2681, 0.2083], ["Bi", "3a", 0, 0, 0], ["Bi", "3b", 0, 0, 0.5], ["O", "18f", 0.0258, 0.1767, 0.8915], ["O", "18f", 0.0284, 0.191, 0.4066]], "relaxed_in": "r²SCAN", "starting_structure": "a calculated one from the Alexandria database"}, "ground_state": {"method": "r²SCAN", "program": "dft", "energy_above_hull_meV_per_atom": 91, "magnetic_order": "ferromagnetic"}, "notes_on_the_results": {"notes": ["If it's really a metal, free electrons largely hide the infrared lines.", "A separate calculation of its harmonic spectrum, by frozen waves, found no imaginary mode at its own wavevectors.", "The remaining notes are on the crystal's structure and ground state.", "The crystal's carriers and moments are those of holes in its anions' p bands. A functional without exact exchange spreads such holes too far, and so can a hybrid on the same symmetric structure. A real crystal would probably trap them, on single anions or in bonds between two, and not be a magnetic metal."]}, "run_times": {"this_property": ["r²SCAN relaxation in a fixed cell, 5 runs (20 atoms, 250 k-points, spin-polarised): from 29 s (3 steps) to 50 s (4 steps) on 16 vCPUs (AMD EPYC), summing to 3.1 min.", "r²SCAN finite-difference Γ-point phonons with their ground state, 3 runs (20 atoms, 250 k-points, spin-polarised): 44 to 55 min each on 16 vCPUs (AMD EPYC), summing to 2.5 h.", "Together these used 41 vCPU-hours."]}}